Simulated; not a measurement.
{"formula": "BaSr2As6", "space_group": "Cmmm", "property": "orbital make-up of the electronic states", "method": {"name": "r²SCAN+rVV10, with Löwdin's projections of the states", "program": "our DFT code", "known_error": "In our tests on 61 crystals, our DFT code and VASP agreed within 0.05 eV on a centre and 1 point on a share nine times in ten, but another choice of orbitals often changes a share by 10 to 60% of itself, and typically moves a centre by 0.1 eV, or by 0.3 for an early metal's d and 0.7 for a metal's p."}, "notes": ["Our DFT code projects the states on free atoms' orbitals, made orthogonal by Löwdin's method, and our own script averages over energy, so counts and shares are approximate.", "A shell's centre is the mean energy of the middle 80% of its filled states, over all its element's atoms, and its marks are the means around their 10% and 90% points. Its count includes its share of the bonds, so a formally empty shell has one too.", "Energies are from the Fermi level, and states are counted down to −17 eV. A shell may have gaps between its marks, so its centre is a mean and needn't be a level. Weight in a distant band can pull a mark far out, and the centre too.", "Densities of states are of both spins, and are converged to about 5%, except beside narrow peaks and in dips. Those at the Fermi level are averaged over about 0.1 eV, so beside a steep edge they take in its tail.", "The rest of the states lies in shells that aren't named, such as most elements' outer s, or in no orbital, as between the atoms. Most metals' empty p shells aren't projected on, so their neighbours' counts and shares take in part of that weight.", "The empty d shells of Ba and Sr are projected on for the shares, and not for the counts.", "The d shells of Ba and Sr are wide enough to take in part of the neighbours' states, so their weight at the Fermi level can be too high.", "These states are calculated without spin–orbit coupling, which would split Ba 5p."], "values": {"filled_shells": {"Ba 5p": {"electrons_per_atom": 6.0, "centre_eV": -13.91, "lower_mark_eV": -14.3, "upper_mark_eV": -13.0}, "As 4s": {"electrons_per_atom": 1.8, "centre_eV": -10.76, "lower_mark_eV": -13.3, "upper_mark_eV": -4.7}, "As 4p": {"electrons_per_atom": 3.8, "centre_eV": -3.05, "lower_mark_eV": -7.5, "upper_mark_eV": -0.8}}, "states_at_the_fermi_level_per_eV_per_atom": 0.3, "mean_states_per_eV_per_atom_in_ranges_from_the_fermi_level": {"−1.5 to 0 eV": 0.41, "−0.3 to 0 eV": 0.35, "0 to 0.3 eV": 0.31, "0 to 1.5 eV": 0.37}, "shares_at_the_fermi_level_percent": {"As 4p": 71, "Ba 5d": 11, "Sr 4d": 11, "As 4s": 4, "the rest": 4}, "states_at_the_fermi_level_per_eV_per_atom_of_its_element": {"Ba 5d": 0.29, "Sr 4d": 0.14, "As 4s": 0.018, "As 4p": 0.31}}, "structure": {"cell": {"a": 8.176, "b": 13.81, "c": 4.307}, "sites": [["Ba", "2a", 0, 0, 0], ["Sr", "4i", 0, 0.3253, 0], ["As", "4h", 0.3453, 0, 0.5], ["As", "8q", 0.2024, 0.1655, 0.5]], "relaxed_in": "r²SCAN+rVV10", "starting_structure": "a calculated one from the Alexandria database"}, "ground_state": {"method": "r²SCAN+rVV10", "program": "our DFT code", "energy_above_hull_meV_per_atom": 117, "magnetic_order": "none"}, "notes_on_the_results": {"notes": ["Within 1.5 eV of the Fermi level the density of states, per eV and atom and averaged over about 0.1 eV, is highest (0.51) at −0.70 eV. Within 1.5 eV of the Fermi level it is lowest (0.29) at +0.50 eV.", "The remaining notes are on the crystal's structure and ground state.", "The crystal's relaxation began in space group P2/m with 9 atoms in the primitive cell, and ended within 0.03 Å of the higher symmetry of space group Cmmm."]}, "run_times": {"this_property": ["Our DFT code, r²SCAN+rVV10 single point with density of states, 2 runs (9 atoms, 200 k-points, 1,500-point k-mesh for the density of states): 66 to 68 s each on 16 vCPUs (Intel Xeon).", "Of these, the runs added for the analysis of the shells (methods run: r²SCAN+rVV10) used 18 vCPU-minutes.", "Of these, the runs added for the analysis of the Fermi level (methods run: r²SCAN+rVV10) used 18 vCPU-minutes.", "A calculation may also rest on runs that weren't added for it."]}}